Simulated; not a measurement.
{"molecule": "GaH2(NHtBu)", "what": "The cross section and rate for the ionisation of (tert-butylamido)dihydridogallium by electrons, with its polarisability, in the gas", "formula": "C4H12GaN", "ligands": {"NHtBu": "tert-butylamido"}, "about": "Each species is calculated as one molecule in vacuum, in its lowest form found. Molecules are chosen to fill series, and some have never been made.", "series": ["The ions of MH2(NHtBu), in the gas", "The ions of Ga(NHtBu)X2, in the gas", "The ions of GaH2X, in the gas"], "method": {"structure": "The lowest form found of the neutral, a singlet, from starts that the learned potential OrbMol-v2 proposed. It was relaxed in ωB97X-D3(BJ), in PySCF.", "cross_section": "The binary-encounter-Bethe (BEB) model of Kim and Rudd (Phys. Rev. A 50, 3954), a formula with no fitted constant, on the binding and kinetic energies of Hartree–Fock orbitals from PySCF 2.15.1. Those are in def2-TZVP. The level with the largest share (99%) of the orbital that ωB97X-D3(BJ)'s ion lacks is moved to ωB97M-V's vertical ionisation energy, as is any that lies above that, and the others keep Hartree–Fock's energies, which are often too deep. The rates depend strongly on those levels, so they're rougher than the peak. It's the total over all the ions that a collision gives, but leaves out excitation followed by autoionisation. Orbitals of like energies are listed together. Atoms beyond Ne have that basis uncontracted, and SBKJC core potentials, after Huo and Kim (Chem. Phys. Lett. 319, 576). Ionisation from those cores is left out.", "on_G₀W₀'s_levels": "The same sum, on ωB97X-D3(BJ)'s orbitals in that basis, with their binding energies from PySCF's G₀W₀ (density-fitted, by analytic continuation), and with no level moved. Each estimates a band of the photoelectron spectrum, without spin–orbit coupling, though beyond about 20 eV a real band often breaks up into satellites. Levels that DFT puts deeper than 40 eV only keep DFT's energies, and are marked so. A level's make-up is Löwdin's, in the free atoms' orbitals.", "dipole_and_polarisability": "ωB97M-V without its VV10 term, in PySCF, with all electrons in x2c-TZVPPall and diffuse functions. The polarisability is the electronic part alone, from the dipole in small static fields."}, "checks_against_measurements": ["On 13 measured peak cross sections of main-group molecules (etchants, CO2 and halides of Si, Ga, Ge and Sn), BEB on Hartree–Fock's levels is off by a mean of 1.54 Å² (20.6%), and it misses the limits that were set beforehand (20% in values, 50% in their differences, and 85% of those with the right sign). Its mean signed error is -9.8%, and its largest is 3.71 Å². Its differences between related molecules are 38% off, and 10 of the 11 that are clearly not zero have the right sign. On those 13, BEB on G₀W₀'s levels is off by 22.7%, and misses the limits too. On 7 more (alcohols, oxides of nitrogen and C2H2), which are too few to judge, the two are off by 12.5% and 20.6%, or 16.1% and 19.5% with a rough value for SiMe4.", "The rates, and the cross sections away from the peak, aren't checked.", "On 240 measured photoelectron bands up to 20 eV, of 50 small closed-shell molecules with no metal (matched in order), G₀W₀ is off by a mean of 0.24 eV (1.6%) and at most 1.0 eV, which passes the limit of 3% that was set beforehand. On 58 measured first bands of closed shells, many with heavy atoms, G₀W₀ is off by a mean of 0.15 eV (1.3%) and at most 0.5 eV, which passes the limit of 3% that was set beforehand. Radicals' aren't checked.", "On 16 measured polarisabilities (of hydrides, halides, three metallocenes and OsO4), ωB97M-V is off by a mean of 0.31 Å³ (3.6%), which passes the limit of 6% that was set beforehand, as do its trends. It had no case like this one, so this counts as unchecked."], "vertical_ionisation_energy_eV": {"ωB97M-V": 8.64, "PBE0-D3(BJ)": 8.49, "r²SCAN-D4": 8.46, "B2GP-PLYP-D3(BJ)": 8.66, "CCSD(T)": 8.74}, "Hartree–Fock_orbitals_[binding_eV,kinetic_eV,electrons]": [[9.8, 42.4, 2, "moved to the ionisation energy"], [11.4, 22.8, 2], [12.0, 39.2, 2], [13.0, 33.7, 4], [13.9, 28.3, 2], [14.1, 33.1, 2], [14.7, 26.7, 4], [15.8, 24.9, 2], [16.4, 26.6, 2], [17.0, 28.8, 2], [17.5, 30.3, 2], [20.3, 38.0, 2], [25.3, 34.7, 4], [27.5, 53.4, 2], [31.1, 219.8, 2], [31.5, 348.9, 8], [32.4, 166.5, 2], [122.7, 166.8, 6], [178.7, 88.6, 2], [305.4, 435.9, 8], [422.5, 601.9, 2]], "BEB_cross_section_Å²": {"10 eV": 0.214, "12 eV": 0.599, "15 eV": 2.01, "20 eV": 5.63, "30 eV": 11.0, "50 eV": 15.4, "70 eV": 16.4, "100 eV": 16.1, "200 eV": 12.9, "500 eV": 7.77, "1000 eV": 4.8}, "its_peak": {"eV": 76, "Å²": 16.5}, "BEB_rate_coefficient_for_Maxwellian_electrons_m³_per_s": {"kT = 2 eV": {"value": 3.9e-16, "with_the_methods'_highest_and_lowest_ionisation_energies": [3.8e-16, 4.2e-16]}, "kT = 3 eV": {"value": 3.1e-15, "with_the_methods'_highest_and_lowest_ionisation_energies": [3e-15, 3.2e-15]}, "kT = 5 eV": {"value": 2e-14, "with_the_methods'_highest_and_lowest_ionisation_energies": [2e-14, 2.1e-14]}, "kT = 10 eV": {"value": 1.1e-13, "with_the_methods'_highest_and_lowest_ionisation_energies": [1.1e-13, 1.1e-13]}}, "on_G₀W₀'s_levels": {"G₀W₀_levels_[binding_eV,kinetic_eV,electrons,make-up]": [[8.9, 43.7, 2, "72% N 2p"], [11.0, 25.4, 2, "62% H 1s, 31% Ga 4p"], [11.2, 41.9, 2, "38% C 2p, 24% N 2p"], [12.2, 34.8, 4, "56% C 2p, 28% H 1s"], [13.2, 29.0, 2, "57% C 2p, 42% H 1s"], [13.2, 34.4, 2, "45% C 2p, 35% H 1s"], [13.9, 28.0, 4, "52% C 2p, 36% H 1s"], [14.9, 25.9, 2, "50% C 2p, 32% H 1s"], [15.3, 27.3, 2, "66% C 2p, 25% H 1s"], [15.8, 29.7, 2, "49% C 2p, 22% H 1s"], [16.2, 31.1, 2, "32% N 2p, 25% C 2p"], [18.4, 40.0, 2, "26% H 1s, 24% C 2p"], [22.4, 35.9, 4, "48% C 2s, 32% H 1s"], [23.9, 119.6, 2, "23% Ga 3d, 22% C 2s"], [25.8, 347.1, 8, "98% Ga 3d"], [25.9, 275.8, 2, "76% Ga 3d"], [27.4, 55.3, 2, "34% N 2s, 31% C 2s"], [104.8, 165.7, 6, "100% Ga 3p", "DFT's"], [155.7, 87.9, 2, "99% Ga 3s", "DFT's"], [279.5, 435.5, 8, "99% C 1s", "DFT's"], [391.5, 601.4, 2, "100% N 1s", "DFT's"]], "BEB_cross_section_Å²": {"10 eV": 0.158, "12 eV": 0.642, "15 eV": 2.48, "20 eV": 6.61, "30 eV": 12.4, "50 eV": 17.1, "70 eV": 18.1, "100 eV": 17.6, "200 eV": 14.1, "500 eV": 8.5, "1000 eV": 5.25}, "its_peak": {"eV": 74, "Å²": 18.1}, "BEB_rate_coefficient_for_Maxwellian_electrons_m³_per_s": {"kT = 2 eV": 4.3e-16, "kT = 3 eV": 3.5e-15, "kT = 5 eV": 2.4e-14, "kT = 10 eV": 1.2e-13}, "agreement": "Its first level, at 8.89 eV, is 3% above ωB97M-V's vertical ionisation energy. Its peak is 10% above that on Hartree–Fock's levels, and its rate at kT = 3 eV is 15% above theirs."}, "in_ωB97M-V": {"dipole_moment_D": 0.98, "mean_polarisability_Å³": 13.5}, "atoms_in_ωB97X-D3(BJ)_Å": "Ga 0.000 0.000 0.000; H 0.924 -0.289 1.229; H -1.317 -0.769 -0.319; C -1.232 1.250 -2.695; C 0.075 1.940 -2.303; C 1.107 1.765 -3.429; C -0.183 3.437 -2.070; N 0.595 1.341 -1.071; H -1.634 1.691 -3.620; H -1.075 0.174 -2.870; H -1.991 1.360 -1.905; H 2.065 2.237 -3.153; H 1.296 0.696 -3.613; H 0.759 2.227 -4.367; H 0.745 3.947 -1.764; H -0.928 3.577 -1.271; H -0.553 3.928 -2.985; H 1.460 1.780 -0.786", "run_times": ["ωB97X-D3(BJ) relaxations of a neutral species, with its vibrations, and its single points in four functionals and with spin–orbit coupling, and its ions at that structure, its Hartree–Fock orbitals and its dipole in small fields, in PySCF (18 atoms): 553 s on 8 vCPUs (AMD EPYC).", "ωB97X-D3(BJ) single points of a neutral and its cation, with the neutral's Hartree–Fock orbitals and G0W0 levels, in PySCF (18 atoms): 164 s on 4 vCPUs (Intel Xeon)."]}